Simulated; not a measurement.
{"formula": "CsTi3F9", "space_group": "C2/m", "property": "band gap", "method": {"name": "HSE06, without phonons or spin–orbit coupling", "program": "dft", "known_error": "In our tests HSE06 and r²SCAN disagreed on which magnets are half-metals, as on Co₂MnSi and Co₂FeSi, and we have no test of one spin's gap against measurement."}, "notes": ["HSE06 exaggerates a metal's splitting of the spins, and can make a half-metal of one that really has no such gap, or no moments.", "The calculation keeps the crystal's symmetry, so it could miss a gap that needs orbitals or charges to order, or atoms to pair.", "The remaining notes are on the crystal's structure and ground state.", "r²SCAN+U can choose the wrong magnetic order, or give one to a crystal that really has none.", "A U can give moments to a compound with one d electron that really has none, as it does the metal SrVO₃, and VO₂, whose ions really pair.", "With a U, an order of the d orbitals can distort a crystal far more than it really does."], "caution": "The crystal's structure or ground state is in some doubt; see the notes after the results.", "values": {"band_gap_eV": 0.0, "gap_of_one_spin_eV": 9.02, "sizes_of_the_largest_moments_within_atomic_spheres_μB": {"Ti": 0.99}}, "structure": {"cell": {"a": 7.711, "b": 13.311, "c": 3.964, "beta": 90.96}, "sites": [["Cs", "2a", 0, 0, 0], ["Ti", "2d", 0, 0.5, 0.5], ["Ti", "4f", 0.25, 0.25, 0.5], ["F", "2b", 0, 0.5, 0], ["F", "4e", 0.25, 0.25, 0], ["F", "4h", 0, 0.2027, 0.5], ["F", "8j", 0.2005, 0.3992, 0.5067]], "relaxed_in": "r²SCAN+U (U = 1.4 eV on Ti)", "starting_structure": "a calculated one from the Alexandria database"}, "ground_state": {"method": "r²SCAN+U", "program": "dft", "energy_above_hull_meV_per_atom": 4, "band_gap_eV": 0.0, "magnetic_order": "ferromagnetic", "kind_of_order_is_decided_in_this_method": false}, "notes_on_the_results": {"notes": ["It is a half-metal in HSE06: the minority spin has a gap of 9.02 eV, with the Fermi level about 7.5 eV above the gap's lower edge.", "In r²SCAN+U it is a half-metal too.", "The remaining notes are on the crystal's structure and ground state.", "The crystal's relaxation began in space group P6/mmm with 13 atoms in the primitive cell, and didn't keep that symmetry.", "The magnetic order is undecided, since the lowest states are too close to rank with confidence.", "The ground state's Fermi level lies about 0.6 eV above a gap of about 0.3 eV, with 1 electron between them for every 13 atoms.", "The crystal comes out as a metal with its U, which suits insulators: a U favours moments, and an order of charges or orbitals that would open a gap can be missed."]}, "run_times": {"this_property": ["HSE06 single point with band energies, 2 runs (13 atoms, 72 k-points, bands at 8 k-points, spin-polarised): 3.3 to 4.0 min each on 16 vCPUs (Intel Xeon).", "PBEsol+U single point, 2 runs (13 atoms, 12 k-points, spin-polarised): 7 to 9 s each on 4 vCPUs (Intel Xeon).", "PBEsol+U search for the lowest filling of the orbitals (13 atoms, 12 k-points, spin-polarised, light settings): 2.1 min on 4 vCPUs (Intel Xeon).", "Together these used 2.1 vCPU-hours."]}}